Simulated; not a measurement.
{"formula": "ThAs2", "space_group": "Pnma", "property": "Seebeck coefficient against doping and temperature", "of": {"carriers": "electrons"}, "method": {"name": "Boltzmann equation at a constant relaxation time, on r²SCAN's bands with spin–orbit coupling", "program": "The DFT code and BoltzTraP2 26.3.1", "known_error": "In our tests on six undoped semimetals at 300 K, it had the wrong sign in four, and missed the measured coefficients by 9 to 177 μV/K. In later tests with the DFT code on ScAs and WSi₂, whose bands overlap by over 1 eV, it had the right signs, and missed their small coefficients by up to 7 μV/K. Our only test on a doped crystal whose bands overlap by over 0.1 eV in r²SCAN was Cu₃SbSe₄, which is really a semiconductor, and there it missed measured coefficients by up to 340 μV/K. Our checks add no k-points between the lines that a note describes, so a value can occasionally be off by several times what they show, above all where many bands cross near an edge, as in a supercell."}, "notes": ["Each mass is that of one parabolic band with as many electrons and the same conductivity or Seebeck coefficient. Those are of the electrons alone, and count the undoped crystal's own among them.", "The values without an axis are for grains of all orientations side by side.", "While one sign of carrier conducts, the coefficient depends on how the relaxation time changes with energy, and not on its length. The second set of values has scattering in proportion to the density of states, which in doped crystals missed measurements by more, nearly always falling short, and sometimes had the wrong sign. Among undoped semimetals it had the measured sign in CoSi, NbP, NbAs, TaAs and ScAs, but on r²SCAN's bands not in Fe₂VAl.", "Doping only moves the Fermi level in the static crystal's bands, which is crude at 10²¹ per cm³. Phonon drag and polarons are left out, and whether the crystal can be so doped or so heated isn't calculated."], "caution": "Some of these results are doubtful; see the notes after them.", "values": {"net_doping_per_cm3": [1e+18, 1e+19, 1e+20, 1e+21], "seebeck_coefficient_microvolt_per_K": {"300 K": [19, 16, -15, -29], "600 K": [26, 23, -13, -55], "900 K": [25, 23, -4, -73]}, "seebeck_coefficient_with_scattering_by_density_of_states_microvolt_per_K": {"300 K": [11, 11, 0, 6], "600 K": [9, 8, -1, -3], "900 K": [13, 12, 5, -12]}, "seebeck_coefficient_by_axis_microvolt_per_K": {"a": {"300 K": [3, 1, -23, -17], "600 K": [-8, -10, -35, -30], "900 K": [-15, -17, -34, -41]}, "b": {"300 K": [39, 37, 4, -48], "600 K": [56, 53, 13, -87], "900 K": [48, 45, 13, -109]}, "c": {"300 K": [16, 12, -26, -21], "600 K": [45, 40, -6, -45], "900 K": [61, 58, 27, -58]}}, "conductivity_over_relaxation_time_1e18_per_ohm_m_s": {"300 K": [11, 11, 11, 43], "600 K": [15, 14, 14, 40], "900 K": [19, 19, 19, 39]}, "conductivity_over_relaxation_time_by_axis_1e18_per_ohm_m_s": {"a": {"300 K": [16, 16, 17, 57], "600 K": [19, 19, 20, 52], "900 K": [23, 23, 24, 46]}, "b": {"300 K": [12, 12, 11, 48], "600 K": [16, 16, 15, 49], "900 K": [23, 23, 22, 50]}, "c": {"300 K": [5.5, 5.5, 5.8, 22], "600 K": [8.1, 8.0, 7.9, 21], "900 K": [12, 12, 11, 20]}}, "undoped_seebeck_coefficient_microvolt_per_K": {"300 K": 19, "600 K": 26, "900 K": 26}, "undoped_seebeck_coefficient_with_scattering_by_density_of_states_microvolt_per_K": {"300 K": 11, "600 K": 9, "900 K": 13}, "undoped_seebeck_coefficient_by_axis_microvolt_per_K": {"a": {"300 K": 3, "600 K": -8, "900 K": -15}, "b": {"300 K": 40, "600 K": 57, "900 K": 49}, "c": {"300 K": 17, "600 K": 46, "900 K": 62}}, "undoped_conductivity_over_relaxation_time_1e18_per_ohm_m_s": {"300 K": 11, "600 K": 15, "900 K": 19}, "undoped_conductivity_over_relaxation_time_by_axis_1e18_per_ohm_m_s": {"a": {"300 K": 16, "600 K": 19, "900 K": 23}, "b": {"300 K": 12, "600 K": 16, "900 K": 23}, "c": {"300 K": 5.5, "600 K": 8.1, "900 K": 12}}, "undoped_carriers_of_each_sign_per_cm3": {"300 K": 7.3e+19, "600 K": 1.1e+20, "900 K": 1.7e+20}, "fermi_level_above_the_conduction_band_bottom_eV": {"300 K": [0.12, 0.12, 0.17, 0.42], "600 K": [0.12, 0.13, 0.16, 0.41], "900 K": [0.13, 0.13, 0.16, 0.39]}, "conductivity_mass_in_electron_masses": {"300 K": [0.5, 0.5, 0.51, 0.66], "600 K": [0.52, 0.52, 0.53, 0.7], "900 K": [0.58, 0.58, 0.59, 0.75]}, "seebeck_mass_in_electron_masses": {"300 K": [0.63, 0.64, 0.74, 0.98], "600 K": [0.75, 0.76, 0.8, 0.96], "900 K": [0.84, 0.84, 0.86, 0.95]}, "highest_power_factor_over_relaxation_time_1e10_W_per_m_K2_s": {"300 K": 4.7, "600 K": 13, "900 K": 20}, "doping_at_that_power_factor_per_cm3": {"300 K": 5e+20, "600 K": 7e+20, "900 K": 1e+21}, "seebeck_coefficient_at_that_power_factor_microvolt_per_K": {"300 K": -43, "600 K": -65, "900 K": -73}, "overlap_of_these_bands_eV": 0.25}, "structure": {"cell": {"a": 7.36, "b": 4.033, "c": 9.816}, "sites": [["Th", "4c", 0.2032, 0.25, 0.1522], ["As", "4c", 0.0975, 0.25, 0.4577], ["As", "4c", 0.1022, 0.25, 0.8387]], "relaxed_in": "r²SCAN", "starting_structure": "a calculated one from the Open Quantum Materials Database"}, "ground_state": {"method": "r²SCAN", "program": "dft", "energy_above_hull_meV_per_atom": 0, "magnetic_order": "none"}, "notes_on_the_results": {"notes": ["The undoped crystal's own electrons and holes change the coefficient by 10 μV/K or more up to 10²⁰ per cm³ at 300 K, up to 10²⁰ at 600 K and up to 10²⁰ at 900 K, and the second set's often at heavier doping and lower temperature too. Those values, of which some even have their sign reversed, hang on the overlap, and on giving electrons and holes the same relaxation time. r²SCAN can close a real gap. HSE06 gives these bands no gap.", "The bands have an overlap of 0.25 eV, against an overlap of 0.23 eV without spin–orbit coupling. A narrow gap or an overlap can change much with the method, and these results with it. r²SCAN puts empty f bands too low and filled ones too high, so these results would be unreliable if the narrow f bands of Th lay near a band edge, which this calculation doesn't tell.", "Within 0.3 eV of their bottom, the conduction bands have minima at Γ (one valley) and at the zone-boundary point k = (0.5, 0, 0.5) (one valley, shared by 2 bands, 0.13 eV higher). Here k is in the reciprocal axes of the conventional cell. Valleys with a barrier of under 15 meV between them count as one. Where two bands cross, the interpolation can make the crossing look like a valley.", "The sums count the calculated bands' states within 1.2 eV of the band edges, with BoltzTraP2's limit on the Fermi function's argument (fd._FD_XMAX) set to 60. For the second set, our script finds the mean squared velocity at each energy in bins of 0.005 meV, on up to eight randomly shifted k-meshes.", "BoltzTraP2 interpolated the bands from 1,281 k-points that symmetry leaves distinct, and misses further points near the edges by about 2 meV. The crystal's lattice planes lie up to 9.8 Å apart, so each k-point near a band edge was put on a line of 12 across the zone, at right angles to those planes. As a check, the sums were repeated with lines of half as many, and with a Fourier series that is smoother from one line to the next, and on a coarser mesh of the interpolated bands, each time with other random shifts. That changes the given tables of Seebeck coefficients and conductivities by 3% or less, with a coefficient's size taken as at least 86 μV/K and at most 500.", "If the real crystal has a gap, even HSE06 may leave it too narrow or closed, since the structure was relaxed without one, which can move the bonds that set it.", "The undoped values hang on the overlap, and the coefficient above all on the assumption that electrons and holes have the same relaxation time.", "The highest power factor is sought among the dopings of 10¹⁷ to 10²¹ per cm³ that give the coefficient the carriers' own sign, and leave the Fermi level within 0.5 eV of the overlap. At 900 K it is still rising at one of those limits. At 300, 600 and 900 K its coefficient is under 100 μV/K in size, so the carriers' own conduction of heat would leave a poor thermoelectric."]}, "run_times": {"this_property": ["r²SCAN+SOC single point with band energies, 6 runs (12 atoms, 168 k-points): from 34 s (bands at 36 k-points) to 88 s (bands at 125 k-points) on 16 vCPUs (AMD EPYC), summing to 6.5 min.", "r²SCAN+SOC single point with band energies, 3 runs (12 atoms, 168 k-points, bands at 218 k-points): 3.3 to 7.7 min each on 16 vCPUs (Intel Xeon), summing to 16 min.", "BoltzTraP2, band interpolation and Boltzmann transport, 4 runs (12 atoms, 12 bands): from 27 s to 46 s (both of those: 1,281 irreducible k-points) on 4 vCPUs (AMD EPYC), summing to 2.5 min.", "BoltzTraP2, band interpolation and search for valleys (12 atoms, 12 bands, 633 irreducible k-points): 12 s on 4 vCPUs (AMD EPYC).", "Together these used 6.1 vCPU-hours."]}}